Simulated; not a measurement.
{"formula": "SrGaAl3", "space_group": "I4mm", "property": "relaxed structure and formation energy", "method": {"name": "r²SCAN", "program": "dft", "known_error": "On alloys and other crystals with few anions or none in our tests, it missed measured formation enthalpies by 0.05 eV per atom and volumes by 1.5% on average. Its competing phases and elements may have used one too. Put on one zero, their energies agreed within 0.13 meV per atom in nine of ten, but about one magnetic run in fifty ended in another state."}, "notes": ["A learned potential took the relaxation's first steps, and DFT finished it. No distortion of lower symmetry was looked for, except any that an order of spins or orbitals brings, so the crystal may be unstable against one.", "The hull is built from a list of measured and predicted phases of these elements, in the same method. Most of those were relaxed by a learned potential and then loosely by DFT, which in a few left the potential's cell as it was.", "The states at the Fermi level are averaged over about 0.1 eV.", "A label such as Al1 counts that element's sites, in the structure's order.", "Our list of phases has no other structure of this formula, so none was compared."], "structure": {"cell": {"a": 4.404, "c": 11.095}, "sites": [["Sr", "2a", 0, 0, 0], ["Ga", "2a", 0, 0, 0.3866], ["Al", "2a", 0, 0, 0.6179], ["Al", "4b", 0, 0.5, 0.254]], "relaxed_in": "r²SCAN", "before_relaxation": {"source": "a calculated one from the Alexandria database", "space_group": "I4mm", "cell": {"a": 4.424, "c": 11.157}, "sites": [["Sr", "2a", 0, 0, 0], ["Ga", "2a", 0, 0, 0.386], ["Al", "2a", 0, 0, 0.6178], ["Al", "4b", 0, 0.5, 0.253]]}}, "values": {"formation_energy_eV_per_atom": -0.352, "energy_above_hull_meV_per_atom": 0, "cohesive_energy_eV_per_atom": 3.43, "band_gap_eV": 0.0, "states_at_fermi_level_per_eV_per_atom": 0.27, "unenhanced_sommerfeld_coefficient_mJ_per_K2_per_mol_of_atoms": 0.63, "density_g_per_cm3": 3.68, "volume_Å3_per_atom": 21.52, "magnetic_order": "none", "dimensions_of_bonding": 3, "is_polar": true, "nearest_neighbours_Å": {"Ga–Al": 2.57, "Sr–Ga": 3.36}, "neighbours": {"Sr": "4 Ga at 3.36 Å and 12 Al (4 at 3.38, 4 at 3.51 and 4 at 3.58 Å)", "Ga": "5 Al (1 at 2.57 and 4 at 2.65 Å) and 4 Sr at 3.36 Å", "Al1": "1 Ga at 2.57 Å, 4 Al at 2.67 Å and 4 Sr at 3.38 Å", "Al2": "2 Ga at 2.65 Å, 6 Al (2 at 2.67 and 4 at 3.11 Å) and 4 Sr (2 at 3.51 and 2 at 3.58 Å) [distorted cuboctahedron]"}, "lowest_mixture_of_other_formulas": [{"formula": "SrAl4", "space_group": "I4/mmm", "share_of_atoms": 0.5, "formation_energy_eV_per_atom": -0.26, "structure_is_from": "the Materials Project"}, {"formula": "SrGa2Al2", "space_group": "I4/mmm", "share_of_atoms": 0.5, "formation_energy_eV_per_atom": -0.433, "structure_is_from": "the Materials Project"}], "energy_above_that_mixture_meV_per_atom": -5}, "notes_on_the_results": {"notes": ["The formation energy is relative to fcc Sr (ferromagnetic in r²SCAN, unlike the real metal; the moments lower it by about 8 meV per atom), α-Ga and fcc Al.", "The relaxed crystal is itself among the listed phases, one from Alexandria.", "No moments survive from a start with parallel spins.", "It has no gap, as the valence and conduction bands overlap, by at least 0.56 eV."]}, "run_times": {"relaxation_and_ground_state": ["The learned potential PET-MAD, first guess at the structure, which DFT may not use (5 atoms): 11 s on 4 vCPUs (Intel Xeon).", "r²SCAN single point, 4 runs (5 atoms): from 7 s (288 k-points, light settings) to 11 s (864 k-points) on 4 vCPUs (AMD EPYC), summing to 35 s.", "r²SCAN relaxation, 3 runs (5 atoms): from 9 s (200 k-points, 6 steps) to 18 s (864 k-points, 5 steps) on 4 vCPUs (AMD EPYC), summing to 38 s.", "r²SCAN single point with band energies, 3 runs (5 atoms, 400 k-points): from 9 s (bands at 31 k-points) to 15 s (bands at 184 k-points) on 4 vCPUs (AMD EPYC), summing to 36 s.", "r²SCAN single point with band energies (5 atoms, 400 k-points, bands at 558 k-points): 13 s on 16 vCPUs (AMD EPYC).", "Together these used 11 vCPU-minutes."]}}